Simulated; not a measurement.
{"formula": "BiCoSnO5", "space_group": "C2/c", "property": "refractive index and optical absorption", "method": {"name": "r²SCAN+U by independent particles, moved to HSE06's gap, without excitons, local fields, phonons or spin–orbit coupling", "program": "dft", "known_error": "We have no test on magnets, and in our tests on 54 other crystals with direct gaps over 1.2 eV, it missed the refractive index measured below the gap by 3% on average."}, "notes": ["In a magnet one shift for all transitions is crude, and those within an ion's own shell, which colour many such crystals, are missing. If p, d or f levels of Bi form a band edge, spin–orbit coupling mixes them, which can brighten a weak or forbidden transition, though not one that parity forbids.", "Spin–orbit coupling, which is left out, narrows the band gap by an estimated 0.05 eV, and may move the onsets by as much.", "The onsets share the error of HSE06's gap. In our tests on 44 magnetic insulators of 3d metals, HSE06 missed the measured gap, mostly an edge of absorption, by 0.7 eV on average, and was usually too wide.", "The remaining notes are on the crystal's structure and ground state.", "In our tests on oxides, the gap in r²SCAN with a U missed measured ones by 0.5 eV on average, and was about as often too wide as too narrow.", "r²SCAN+U can choose the wrong magnetic order, or give one to a crystal that really has none."], "structure": {"cell": {"a": 6.702, "b": 9.389, "c": 7.379, "beta": 113.16}, "sites": [["Bi", "4e", 0, 0.3247, 0.25], ["Co", "4e", 0, 0.6745, 0.25], ["Sn", "4a", 0, 0, 0], ["O", "4e", 0, 0.0862, 0.25], ["O", "8f", 0.1069, 0.2059, 0.6051], ["O", "8f", 0.1794, 0.4519, 0.931]], "relaxed_in": "r²SCAN+U (U = 2.3 eV on Co)", "starting_structure": "a calculated one from the Alexandria database"}, "values": {"refractive_index_at_long_wavelengths": 2.23, "electronic_permittivity": 4.97, "refractive_index_at_589_nm": 2.34, "refractive_index_at_589_nm_by_polarisation": {"at 30° from c": 2.25, "at 54° from a": 2.35, "along b": 2.43}, "birefringence_at_long_wavelengths": 0.157, "birefringence_at_589_nm": 0.183, "abbe_number": null, "onset_of_direct_absorption_at_1_per_μm_eV": 2.79, "onset_above_band_gap_eV": 0.07, "onset_of_direct_absorption_at_10_per_μm_eV": 3.46, "direct_absorption_at_589_nm_per_μm": 0, "efficiency_of_an_ideal_solar_cell_0.5_μm_thick_by_direct_absorption_percent": 7.2}, "ground_state": {"method": "r²SCAN+U", "program": "dft", "energy_above_hull_meV_per_atom": 133, "magnetic_order": "antiferromagnetic"}, "notes_on_the_results": {"notes": ["Every transition is moved up by 1.22 eV, which makes the least direct gap 2.73 eV, as in HSE06. That is also its band gap, to within 0.02 eV.", "The transition across r²SCAN+U's least direct gap is forbidden or nearly so: its Kane energy 2|p|²/m is under 0.01 eV. The first transition at that point whose mean Kane energy is 1 eV or more lies 2.77 eV higher.", "The polarisations' onsets lie close together: their spread, from where one reaches 1 per μm to where all do, is 0.07 eV.", "Up to 10 eV, the mean ε₂, smoothed by 0.1 eV, has peaks of 2.4 at 3.7 eV and 5.8 at 7.3 eV.", "The mean index rises by 0.1184 from 656 to 486 nm, for an Abbe number of 11.4, which doesn't count, since the crystal absorbs at or near those wavelengths.", "Sunlight (AM1.5G) offers 3.8 mA/cm² above the band gap of 2.72 eV, of which a film 500 nm thick on a mirror, with no reflection at its front, absorbs 3.2. With only the radiative loss of a perfect absorber with that gap, a film's efficiency would be 7.2%."]}, "run_times": {"this_property": ["HSE06 single point with band energies (32 atoms, 3×3×3 k-mesh, bands at 8 k-points, spin-polarised): 1.8 min on 32 vCPUs (AMD EPYC).", "r²SCAN+U single point with independent-particle optics, 2 runs (32 atoms, 96 k-points, spin-polarised): 2.3 min (1 k-point for the optics, 65 empty bands) and 72 min (113 empty bands, k·p interpolation between the k-points) on 16 vCPUs (AMD EPYC).", "Together these used 21 vCPU-hours."]}}